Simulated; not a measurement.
{"formula": "ScRhGa5", "space_group": "P4/mmm", "property": "optical response and colour of a metal", "method": {"name": "r²SCAN", "program": "dft", "known_error": "In our tests on 21 metals, its reflectance near 633 nm missed the measured one by 4 percentage points in the median, but by 19 to 28 in copper, TiN and AuAl₂, and in an earlier test by 38 in VN."}, "notes": ["The spectrum is that of independent particles, without local fields or spin–orbit coupling. The free electrons' damping isn't calculated, but taken as 0.1 eV. The transitions between bands are smeared by 0.1 eV, and their lifetimes, which would smooth peaks and dips, are left out.", "A reflectance is a flat surface's at normal incidence, and the colour is that of its mirror reflection in daylight. They and ε are means over polarisations. The film is free-standing and has that mean ε, and the sunlight is AM1.5G. The sphere is far smaller than the wavelength, and a value for a range is a mean over photon energy.", "The lowest plasmon is taken as the first energy at which ε₁ rises through zero with an ε₂ under 2, or under 5 if that zero is sharp. The strongest peak of energy loss can lie far higher. Over 8 eV ε₁ often grazes zero, so the plasmon can be many eV wide, and another zero could have counted. Its energy hasn't been tested against measurement."], "values": {"unscreened_plasma_energy_of_free_electrons_eV": 5.26, "least_unscreened_plasma_energy_over_polarisations_eV": 4.5, "polarisation_of_plasmon_and_onset": "across c", "lowest_plasmon_eV": 14.83, "interband_onset_eV": null, "reflectance_percent": {"450 nm": 53, "550 nm": 59, "633 nm": 57, "650 nm": 57}, "permittivity_at_633_nm": {"ε1": 1.2, "ε2": 24}, "interband_ε2": {"0.5 eV": 39, "0.75 eV": 31, "1 eV": 31, "1.25 eV": 24, "1.5 eV": 21, "2 eV": 24, "3 eV": 18, "5 eV": 9.4}, "colour_CIELAB": {"L*": 81, "a*": -2, "b*": 4, "C*": 5}, "sunlight_absorbed_by_an_opaque_piece_percent": 40, "daylight_through_a_10_nm_film_percent": 19, "width_of_hyperbolic_range_eV": 0.0, "absorption_of_a_small_sphere_in_water_um2_per_um3": {"400 to 700 nm": 13, "700 to 1350 nm": 5.3}, "mean_interband_ε2_from_800_to_2500_nm": 28}, "structure": {"cell": {"a": 4.205, "c": 6.647}, "sites": [["Sc", "1a", 0, 0, 0], ["Rh", "1b", 0, 0, 0.5], ["Ga", "1c", 0.5, 0.5, 0], ["Ga", "4i", 0, 0.5, 0.2944]], "relaxed_in": "r²SCAN", "starting_structure": "a calculated one from the Open Quantum Materials Database"}, "ground_state": {"method": "r²SCAN", "program": "dft", "energy_above_hull_meV_per_atom": 0, "magnetic_order": "none"}, "notes_on_the_results": {"notes": ["The free electrons' plasma energy is 5.26 eV (5.6 across c and 4.5 along c). The plasmon is given for light polarised across c, where the crystal conducts best. That polarisation's ε₁ first rises through zero at 1.44 eV, but with an ε₂ of 22 that is too damped to count as a plasmon. The lowest zero that is sharp, or has little loss, is the plasmon at 14.83 eV.", "For light polarised across c, the ε₂ of the transitions between bands is already over 1 at 0.3 eV, the lowest energy that is looked at, so no onset is given. A clear window, in which it stays under 1 just above the plasmon, is looked for only where the plasmon lies under 5 eV.", "At 633 nm, by axis, ε is −3.2 + 25i across c and 10 + 24i along c. Depending on the polarisation, it reflects 59% across c and 52% along c, a contrast of 7 points.", "The absorption of a small sphere of it in water has no strong, clear peak between 0.5 and 5 eV, but rises to 55 μm² per μm³ by 5 eV. The sphere's plasmon needs ε₁ near −3.5 and a small ε₂.", "From 1.74 eV to 2.65 eV, ε₁ is negative for one polarisation and positive for another, and that is the widest of several such stretches. But to count as hyperbolic it has to be larger in size than ε₂ in both, and no such range is 0.05 eV wide. Within that stretch it comes nearest at 2.26 eV, where ε is −6.2 + 20i across c and 8.7 + 28i along c."]}, "run_times": {"this_property": ["r²SCAN single point with independent-particle optics (7 atoms, 500 k-points, 46 empty bands, k·p interpolation between the k-points): 4.8 min on 4 vCPUs (AMD EPYC)."]}}